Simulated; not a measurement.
{"formula": "MnFeV4O12", "space_group": "C2", "property": "electronic permittivity and Born charges", "method": {"name": "HSE06 perturbation theory, with the ions held, on the structure from r²SCAN+U (U = 1.7 eV on Mn, 2.5 eV on Fe and 1 eV on V), in its magnetic order", "program": "dft", "known_error": "In our tests of HSE06 on 15 magnetic insulators, beside four in which it gave no value or didn't finish, the electronic permittivity was typically 6% from the measured one, and no crystal's mean error was much over 10%, except in two compounds of Eu, whose values were 20 and 51% too high."}, "notes": ["The indices and the reflectance, at normal incidence, hold well below the gap and above the vibrations, and the polarisability is by Clausius and Mossotti's relation. A single permittivity is a mean over directions, and the single index and the reflectance follow from the mean electronic permittivity. The principal indices are listed lowest first, and the birefringence is their spread.", "Tensors have x along a and y in the plane of a and b, and a Born tensor is that of the atom at its site's listed position, with a row for each direction of the field. An element's sites are numbered in the structure's order.", "The structure's stability wasn't tested in HSE06.", "The remaining notes are on the crystal's structure and ground state.", "In our tests on oxides, the gap in r²SCAN with a U missed measured ones by 0.5 eV on average, and was about as often too wide as too narrow.", "r²SCAN+U can choose the wrong magnetic order, or give one to a crystal that really has none."], "caution": "Some of these results are doubtful; see the notes after them.", "structure": {"cell": {"a": 10.046, "b": 9.096, "c": 5.819, "beta": 110.56}, "sites": [["Mn", "2a", 0, -0.0004, 0], ["Fe", "2b", 0, 0.8239, 0.5], ["V", "4c", 0.2008, 0.5004, 0.4911], ["V", "4c", 0.2025, 0.3221, 0.9941], ["O", "4c", 0.1189, 0.8346, 0.8891], ["O", "4c", 0.1198, 0.9904, 0.399], ["O", "4c", 0.1374, 0.4165, 0.1986], ["O", "4c", 0.1404, 0.4039, 0.6992], ["O", "4c", 0.1437, 0.6714, 0.4689], ["O", "4c", 0.1508, 0.1493, 0.9745]], "relaxed_in": "r²SCAN+U (U = 1.7 eV on Mn, 2.5 eV on Fe and 1 eV on V)", "starting_structure": "a calculated one from the Materials Project"}, "values": {"electronic_permittivity": 4.2, "refractive_index": 2.05, "principal_refractive_indices": [2.031, 2.048, 2.067], "birefringence": 0.036, "reflectance_below_the_gap": 0.118, "electronic_polarisability_Å3_per_formula_unit": 30.7, "electronic_permittivity_tensor": [[4.21, 0, -0.03], [0, 4.12, 0], [-0.03, 0, 4.26]], "born_charges_e": [{"site": "Mn", "mean": 2.81, "tensor": [[3.19, 0, 0.39], [0, 2.86, 0], [0.24, 0, 2.37]]}, {"site": "Fe", "mean": 2.68, "tensor": [[3.17, 0, 0.19], [0, 2.78, 0], [0.33, 0, 2.1]]}, {"site": "V1", "mean": 4.49, "tensor": [[3.84, -0.87, -0.78], [-0.15, 4.09, 0.19], [-0.73, -0.37, 5.54]]}, {"site": "V2", "mean": 4.52, "tensor": [[3.85, 0.6, -0.61], [-0.01, 4.15, -0.04], [-0.68, 0.27, 5.57]]}, {"site": "O1", "mean": -1.73, "tensor": [[-2.7, 0.4, -0.79], [0.39, -1.03, -0.2], [-0.66, 0.01, -1.46]]}, {"site": "O2", "mean": -1.79, "tensor": [[-2.88, -0.4, -0.75], [-0.55, -1.06, 0.19], [-0.55, 0.03, -1.42]]}, {"site": "O3", "mean": -2.42, "tensor": [[-1.37, 0.87, 1.39], [0.65, -1.52, -1.69], [1.24, -2.19, -4.36]]}, {"site": "O4", "mean": -2.41, "tensor": [[-1.24, -0.76, 1.21], [-0.6, -1.5, 1.6], [1.29, 2.26, -4.5]]}, {"site": "O5", "mean": -1.71, "tensor": [[-1.41, 1.46, 0.06], [0.87, -2.91, -0.02], [-0.13, 0.47, -0.8]]}, {"site": "O6", "mean": -1.71, "tensor": [[-1.28, -1.3, -0.02], [-0.85, -3.03, -0.03], [-0.06, -0.38, -0.81]]}]}, "ground_state": {"method": "r²SCAN+U", "program": "dft", "energy_above_hull_meV_per_atom": 8, "magnetic_order": "ferromagnetic"}, "notes_on_the_results": {"notes": ["Where the gap without exact exchange is narrow or closed, as it is here, HSE06's electronic permittivity can be far off."]}, "run_times": {"this_property": ["HSE06 single point (18 atoms, 36 k-points, spin-polarised): 10 min on 16 vCPUs (Intel Xeon).", "HSE06 DFPT permittivity and Born charges with their ground state (18 atoms, 36 k-points, further k-points of its own for the field's response, spin-polarised): 8.1 min on 32 vCPUs (Intel Xeon).", "Together these used 7.1 vCPU-hours."]}}